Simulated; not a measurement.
{"film": "amorphous La₂O₃", "guest": "Ge", "charge": "+2", "method": "Plane-wave PAW DFT in our DFT code, at Γ, in fixed periodic cells with one added atom of the guest. Many starts were proposed by a learned potential, and r²SCAN found every structure here, with a cutoff of 330 eV, coarse grids and a held total spin. Energies are single points at those structures, with a free spin and the program's search for lower electronic states, in r²SCAN, r²SCAN+rVV10 and PBEsol at 570 eV, and in HSE06 and DD-PBE0 at 510 eV. (The cutoffs are smooth, and the program's warnings quote their upper ends, 10% higher.) Another method may prefer another site, spin or path than r²SCAN's. DD-PBE0 is PBE0 with 1/ε∞ of exact exchange, here 0.24. A full shell with a wide gap was tested for a magnetic state only in r²SCAN. There is no spin–orbit coupling, and no thermal or zero-point term. A cell's highest filled and lowest empty Kohn–Sham levels are given where they lie at the guest, shifted for its images, which can put them outside the gap.", "cells": "The film is modelled by 6 periodic cells, with no surface, which were chosen from 9 for a low energy and a wide gap. First the learned potential PET-MAD-S 1.6 quenched them from the melt at a median rate of about 400 K/ps, with springs to keep hot anions from pairing. r²SCAN, in an earlier build of our DFT code, then aged each by keeping whichever of over 100 local disturbances lowered it, and r²SCAN+rVV10 relaxed it to zero stress. This record uses 1 of them. Cell 2 is left out, as its film partly crystallised during the searches. Cell 3 is left out, as its film partly crystallised during the searches.", "check_against_measurements": "This film and charge haven't been checked. In the method's main check, which it missed, singly charged ions' barriers in SiO₂ and As₂Se₃ were about a quarter too low. Six looser comparisons were from 56% too low to 31% too high, and four disputed or doubtful measurements were missed by factors of 2 to 9.", "known_errors": "Cells' barriers scatter by a median 21% of their mean. A missed chain leaves a barrier too high, and a missed site too low. Searched twice as hard from another seed, 11 barriers under 2.8 eV moved by a mean of 7% (37% at worst). Higher ones are usually too high: 11 moved by a mean of 12% (39% at worst), mostly downwards. The RPA, at r²SCAN's structures, differed from 113 full shells' barriers by a mean of 4%, and VASP's r²SCAN from 14 barriers by 1%. In cells four times as large, 9 barriers at charge +1 moved by a mean of 1.4%, and 3 other saddles weren't found again. Real films have rarer and deeper traps, and other defects, than a few small cells do.", "film_alone": {"atoms_in_a_cell": {"La": 42, "O": 63}, "density_g_per_cm3": 6.28, "r²SCAN_permittivity_at_Γ_as_a_median_of_three_cells": {"static": 26.45, "optical": 4.24}, "gap_at_Γ_eV": {"r²SCAN": 3.87, "r²SCAN+rVV10": 3.78, "PBEsol": 3.37, "HSE06": 4.91, "DD-PBE0": 5.56}}, "definitions": "A cell's barrier is the highest top on the lowest chain of hops found that takes the guest from its lowest site to a site at least 10 Å away, and counts from the lowest site. The search, in r²SCAN, pulled the guest from the low sites in many directions, ran elastic bands between some of them, converged the saddles that mattered, and relaxed to both sides of each. The other methods were run only at the first site and r²SCAN's one or two highest tops, so they can miss their own highest. It's that atom's own barrier, with no field and no other defect. The charge is the whole cell's, and the barrier has no correction for its images. The film's strain energy is that of its atoms as they stand, with the guest taken away, over the untouched film. Its lasting change compares the last site with the first, each emptied and relaxed. Two of the film's atoms count as bonded up to 0.33 Å over their covalent radii's sum, unless both are Si, Ge, B or P and they share two or more N, O or C neighbours. A bond is listed as broken or made only if their distance also changes by over 0.5 Å, and a metal's contacts with metals, Si or Ge aren't listed.", "this_charge's_mean_energy_over_the_stablest_at_mid-gap_eV": {"r²SCAN": 0.0, "HSE06": 0.0}, "mean_barrier_eV": {"r²SCAN": 3.85, "r²SCAN+rVV10": 3.83, "PBEsol": 3.65, "HSE06": 4.01, "DD-PBE0": 3.99}, "methods_spread_percent_of_r²SCAN's": 9, "rates": {"about": "log₁₀ of the rate a second of such a move, from each method's mean barrier, with an assumed prefactor of 10¹³ a second, no field, and the film and the charge unchanged. An error of 0.2 eV is 1.5 powers of ten at 400 °C.", "100 °C": {"r²SCAN": -39.0, "r²SCAN+rVV10": -38.7, "PBEsol": -36.3, "HSE06": -41.2, "DD-PBE0": -40.9, "r²SCAN's_slowest_and_fastest_cells": [-39.0, -39.0]}, "400 °C": {"r²SCAN": -15.8, "r²SCAN+rVV10": -15.7, "PBEsol": -14.3, "HSE06": -17.0, "DD-PBE0": -16.9, "r²SCAN's_slowest_and_fastest_cells": [-15.8, -15.8]}}, "by_cell": {"cell 1": {"search": "7 paths that a learned potential proposed, 156 pulls and 10 bands met 133 sites and 33 converged saddles, in 11,689 force calls, of which the last 5,178 gained little or nothing.", "barrier_eV": {"r²SCAN": 3.85, "r²SCAN+rVV10": 3.83, "PBEsol": 3.65, "HSE06": 4.01, "DD-PBE0": 3.99}, "r²SCAN": {"lowest_site": {"film's_bonds_changed": {"broken": {"La–O": 7}, "made": {"La–O": 7}}, "neighbours_Å": "O 1.85, O 1.85, O 1.86", "guest's_Bader_charge_e": 1.18, "cell's_moment_μB": 0, "highest_filled_level": {"over_the_film's_valence_edge_eV": -0.18, "share_on_the_guest": 0.27}, "film's_strain_energy_eV": 4.57, "atoms_within_3.6_Å_of_the_guest_xyz": "O 0.00 1.48 1.11; O -1.85 -0.07 0.00; O 0.49 1.02 -1.48; La 1.92 0.39 2.44; La -1.52 2.68 -0.83; O 3.17 0.62 0.16; La -2.22 0.85 2.34; La 2.81 -1.06 -1.52; O 1.09 -1.38 -3.10"}, "highest_top": {"distance_from_the_lowest_site_Å": 10.1, "film's_bonds_changed_since_then": {"broken": {"La–O": 13}, "made": {"La–O": 15}}, "neighbours_Å": "O 1.80, O 1.81, La 2.93", "guest's_Bader_charge_e": 1.2, "cell's_moment_μB": 0, "lowest_empty_level": {"over_the_film's_valence_edge_eV": 3.21, "share_on_the_guest": 0.35}, "film's_strain_energy_eV": 6.22, "atoms_within_3.6_Å_of_the_guest_xyz": "O -0.55 -1.49 0.86; O -1.36 1.20 0.05; O -1.56 -0.89 -2.07; O 0.68 1.68 -2.16; La 2.57 0.41 -1.34; La -2.78 -0.68 0.74; O 2.09 2.07 0.71; O -0.11 1.21 2.92; La 0.32 3.21 -0.37; La 1.68 -2.16 2.03; O 3.15 -1.43 0.08; La -1.60 1.61 -2.78"}, "hops": [{"top_eV": 3.37, "neighbours_at_the_top_Å": "O 1.82, O 1.84, O 1.84, La 2.81, La 2.87", "next_site_eV": 1.36, "neighbours_there_Å": "O 1.81, O 1.86, O 1.97, La 3.14", "guest_moves_Å": 5.0, "film's_largest_move_Å": 2.9, "lesser_sites_passed": 7}, {"top_eV": 2.43, "neighbours_at_the_top_Å": "O 1.85, O 1.86, O 2.40, La 2.95, La 3.25", "next_site_eV": 1.48, "neighbours_there_Å": "O 1.83, O 1.88, O 1.92, La 3.37", "guest_moves_Å": 1.2, "film's_largest_move_Å": 2.6}, {"top_eV": 2.8, "neighbours_at_the_top_Å": "O 1.82, O 1.86, O 1.95, La 2.86, La 3.08", "next_site_eV": 0.68, "neighbours_there_Å": "O 1.83, O 1.86, O 1.90, La 3.22, La 3.44", "guest_moves_Å": 4.6, "film's_largest_move_Å": 2.4, "lesser_sites_passed": 7}, {"top_eV": 1.77, "neighbours_at_the_top_Å": "O 1.79, O 1.83, La 3.21", "next_site_eV": 0.76, "neighbours_there_Å": "O 1.85, O 1.86, O 1.93", "guest_moves_Å": 1.5, "film's_largest_move_Å": 0.6}, {"top_eV": 2.22, "neighbours_at_the_top_Å": "O 1.79, O 1.81, O 2.45, La 3.18", "next_site_eV": 0.73, "neighbours_there_Å": "O 1.84, O 1.85, O 1.92, La 3.01, La 3.66", "guest_moves_Å": 5.6, "film's_largest_move_Å": 2.2, "lesser_sites_passed": 6}, {"top_eV": 3.85, "neighbours_at_the_top_Å": "O 1.80, O 1.81, La 2.93", "next_site_eV": 2.16, "neighbours_there_Å": "O 1.84, O 1.86, O 1.89, La 2.99", "guest_moves_Å": 4.5, "film's_largest_move_Å": 1.4, "lesser_sites_passed": 6}], "film's_bonds_changed_at_the_end": {"broken": {"La–O": 10}, "made": {"La–O": 8}}, "lasting_change_in_the_film_eV": -0.52}}}, "run_times": ["further relaxations at one charge, in r²SCAN at the searches' cutoff, in our DFT code (106 atoms): 3,371 s on 8 vCPUs (AMD EPYC 9755).", "a stretch of the search for hops, in r²SCAN at the searches' cutoff, in our DFT code, 3 runs (106 atoms): 2 to 7,931 s each on 16 vCPUs (AMD EPYC 9755, Intel Xeon 6975P-C).", "searches for saddles and their ends with a learned potential, and not DFT, 2 runs (106 atoms): 743 to 771 s each on one shared H100.", "saddles from proposed paths, in r²SCAN at the searches' cutoff, in our DFT code (106 atoms): 8,894 s on 8 vCPUs (AMD EPYC 9755).", "a stretch of the search for hops, in r²SCAN at the searches' cutoff, in our DFT code (106 atoms): 401 s on one H100.", "bands that could complete a lower chain, in r²SCAN at the searches' cutoff, in our DFT code (106 atoms): 29 s on one H100.", "single points in r²SCAN, with the search for lower states, in our DFT code, 4 runs (105 to 106 atoms): 88 to 561 s each on 8 vCPUs (AMD EPYC 9755).", "single points in r²SCAN, then r²SCAN+rVV10, then PBEsol, with the search for lower states, in our DFT code, 2 runs (106 atoms): 161 to 171 s each on 8 vCPUs (AMD EPYC 9755).", "single points in HSE06, then DD-PBE0, with the search for lower states, in our DFT code, 2 runs (106 atoms): 17 to 35 s each on one H100.", "relaxations of the film with the guest taken out, in r²SCAN at the searches' cutoff, in our DFT code (105 atoms): 1,377 s on 4 vCPUs (AMD EPYC 9755)."]}